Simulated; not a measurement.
{"material": "amorphous SiO₂/largely crystalline HfO₂ with an oxide layer of 75% Po and 25% Lu", "family": "dipole layers between amorphous silica and largely crystalline hafnia", "design": {"dopant": "Lu", "codopant": "Po", "share": 75}, "added_cations_1e14_per_cm2": {"Lu": 1.81, "Po": 5.44}, "method": "Learned potentials made this structure. NEP89 quenched the two films, and PET-MAD relaxed them, and then, with every mass set to 25 u, melted the middle of the stack at 5000 K, held it at 3200 K for 4.5 ps, cooled it to 1400 K in 9 ps and then to 100 K, and relaxed it. r²SCAN at 500 eV (PAW, Γ point, dipole correction) then relaxed it for up to 12 steps, towards 0.12 eV/Å. Atoms tagged 0 stayed where the potentials put them, and those tagged 2 moved as one body. The undoped stacks' and crystalline oxides' values were calculated beforehand in the DFT code, with the same PAW files. A threshold shift is the vacuum step of a blank, which is the same stack with a layer of HfO₂, less this stack's.", "check_against_measurements": "This method missed its check: for six elements, differences between mean shifts were 0.32 V off, where 0.25 was allowed and predicting no change gives 0.44. That supports a large change's direction, and not its size. The other quantities are unchecked. No measured shift was compared for Lu. No measured shift was compared for Po.", "limits": "There is no silicon channel, gate metal or fixed charge, and the layer was put at the interface by hand. The potentials have no explicit long-range electrostatics. PET-MAD's energies favour large dipoles more than r²SCAN's do, so it probably exaggerates differences between layers. The slab's free faces can set its gap. The melt's height is fixed by an assumed volume for each oxide, which the added thickness mostly repeats.", "note": "This is one small glass. Its step scatters from glass to glass by 0.6 to 1.2 V, depending on the layer, so only the mean of many is a prediction. A state's shares are as the DFT code divides it among the atoms, and another division would give other shares.", "zero_of_the_shifts": "The blank only adds HfO₂ to HfO₂, which should shift nothing, yet its vacuum step lies 0.26 ± 0.05 V from that of the stack with no layer, for an unknown cause. So the zero of these shifts is unsure by about that much, and those from the blank were mostly more negative than the measured ones.", "threshold_shift_of_all_cells_V": {"mean": -0.796, "standard_error": 0.071, "cells": 125, "mean_from_the_stack_with_no_layer": -0.527}, "r2SCAN": {"vacuum_step_hafnia_less_silica_eV": -0.518, "slab_gap_eV": 3.228, "highest_filled_state_shares": {"O": 0.95, "Si": 0.01, "Hf": 0.05, "Lu": 0.0, "Po": 0.0}, "lowest_empty_state_shares": {"O": 0.48, "Si": 0.01, "Hf": 0.04, "Lu": 0.01, "Po": 0.45}, "threshold_shift_V": -0.847, "largest_force_left_eV_per_angstrom": 0.073, "dopants": {"Lu": {"effective_coordination_number": 5.53, "oxygen_bond_angstrom": 2.186, "share_of_its_oxygens_on_Si": 0.45, "share_of_its_oxygens_on_Hf": 0.36}, "Po": {"effective_coordination_number": 3.74, "oxygen_bond_angstrom": 2.089, "share_of_its_oxygens_on_Si": 0.32, "share_of_its_oxygens_on_Hf": 0.55}}, "Si_O_Si_bridges": 40, "oxygens_on_one_Si": 17, "O_O_bonds": 0}, "structure_from_the_learned_potentials": {"cell_angstrom": [10.5, 10.5, 30.0], "elements": "O O O O O Si Si O Si Si Si Si O O O O O O Si O O O Si O Si Si O Si Si O O O O O O Si O O O O Si O O O O Si Si Si O O O Si Si Si O O O O O O O Si O O O Si O O Si Si O O Hf O O O Hf Hf O O O O Hf O O Hf O O Hf O Hf O O O Hf O O O O O Hf Hf O O O O O O O Hf O O O O O O O Hf Hf Hf Hf O O O O O Hf O O Hf Hf O O Hf Hf O O Hf Hf O Hf Hf O O O O O O O Lu O O O Po O Po Po O O Po O O Po O Po Lu O", "tags": "00011101110100101100001110110011101000110001010010101100001001111000111112211211212111211122221112222112222221121112112221112222221211211211122111111111111111111111111", "positions_angstrom": [[0.65, 7.372, 8.925], [7.923, 1.244, 9.153], [8.606, 9.774, 6.14], [3.301, 4.05, 20.598], [2.967, 9.408, 10.751], [8.044, 6.505, 10.242], [7.054, 9.508, 6.583], [6.838, 6.2, 11.27], [8.16, 2.806, 9.531], [5.297, 6.226, 11.841], [3.577, 5.791, 7.515], [3.219, 8.122, 11.711], [9.646, 9.429, 8.448], [1.666, 3.479, 5.588], [8.871, 7.927, 10.448], [0.365, 2.667, 7.686], [1.357, 4.517, 10.704], [4.179, 5.184, 11.173], [6.63, 6.561, 7.318], [2.725, 1.775, 7.21], [2.504, 6.864, 6.916], [7.392, 6.573, 8.763], [3.42, 1.349, 12.834], [0.356, 3.897, 15.063], [6.345, 0.019, 17.042], [6.426, 0.661, 8.891], [5.716, 0.631, 10.329], [10.255, 4.278, 11.002], [10.016, 9.482, 6.88], [9.395, 3.806, 5.816], [9.603, 2.986, 10.234], [9.26, 5.462, 10.471], [4.773, 7.73, 11.439], [0.58, 0.2, 6.697], [6.322, 8.903, 17.108], [1.262, 1.297, 7.7], [8.175, 3.65, 8.129], [7.003, 2.709, 5.889], [6.874, 3.019, 10.597], [4.124, 0.002, 13.351], [0.353, 3.848, 6.54], [1.536, 0.612, 9.128], [5.041, 6.431, 7.607], [4.576, 2.217, 12.024], [3.737, 4.37, 6.77], [3.229, 2.781, 19.334], [5.783, 1.675, 6.199], [3.136, 2.977, 6.204], [10.179, 4.017, 12.581], [4.432, 2.27, 5.472], [7.846, 0.482, 16.508], [7.929, 3.869, 6.542], [2.676, 5.479, 10.542], [1.741, 10.451, 10.599], [6.676, 9.743, 8.156], [6.801, 7.912, 6.413], [5.627, 1.62, 7.833], [6.175, 0.134, 5.757], [5.267, 0.696, 16.011], [0.434, 5.36, 7.156], [0.163, 8.031, 6.463], [10.187, 8.496, 9.649], [0.422, 9.45, 10.751], [10.146, 3.283, 17.336], [2.938, 8.185, 13.33], [0.928, 6.899, 7.369], [2.892, 5.455, 8.947], [7.207, 5.324, 6.432], [6.025, 1.839, 11.418], [9.187, 0.02, 15.719], [2.632, 2.131, 13.976], [2.252, 6.923, 11.171], [10.149, 2.696, 19.329], [1.465, 0.295, 22.516], [10.209, 8.4, 24.526], [3.133, 9.169, 16.267], [6.54, 7.955, 19.029], [3.212, 1.712, 22.999], [6.761, 3.14, 17.177], [8.302, 6.618, 18.804], [6.713, 0.342, 24.47], [3.21, 1.781, 17.855], [10.21, 6.96, 23.002], [9.881, 0.951, 12.361], [10.319, 4.265, 20.625], [4.925, 5.341, 20.384], [4.96, 8.075, 22.712], [3.164, 9.553, 20.934], [1.508, 10.438, 20.428], [8.449, 3.859, 19.076], [4.961, 9.548, 24.101], [8.472, 5.547, 22.516], [3.211, 0.343, 24.472], [8.458, 8.073, 22.714], [4.046, 5.194, 14.81], [3.221, 1.519, 20.457], [2.01, 6.239, 18.562], [6.707, 8.401, 24.528], [4.961, 2.826, 22.709], [6.713, 5.591, 24.471], [4.962, 4.298, 24.099], [1.654, 5.309, 20.402], [8.344, 9.116, 18.862], [10.214, 5.592, 24.476], [3.212, 5.593, 24.474], [3.212, 8.403, 24.526], [8.472, 0.295, 22.516], [1.464, 5.545, 22.517], [10.214, 0.341, 24.474], [8.416, 5.328, 20.404], [2.282, 5.241, 13.928], [8.462, 2.824, 22.714], [3.24, 6.566, 20.928], [10.265, 9.365, 20.416], [8.768, 5.406, 15.48], [1.461, 8.073, 22.715], [5.048, 6.415, 18.653], [4.876, 10.38, 20.349], [3.21, 6.963, 23.001], [6.709, 6.962, 23.002], [1.462, 9.548, 24.101], [5.217, 3.583, 14.908], [8.512, 1.422, 19.053], [10.23, 9.667, 16.638], [4.966, 0.299, 22.516], [10.213, 3.151, 24.523], [8.462, 9.547, 24.101], [6.71, 3.152, 24.525], [1.464, 2.824, 22.712], [1.464, 4.297, 24.101], [8.393, 0.019, 20.421], [3.214, 3.151, 24.525], [6.658, 6.702, 20.823], [4.846, 2.678, 16.603], [6.711, 1.714, 23.0], [10.254, 6.726, 20.649], [10.258, 1.385, 20.958], [8.465, 4.297, 24.1], [3.451, 7.603, 17.873], [6.623, 9.354, 20.565], [6.816, 2.66, 19.224], [10.213, 1.71, 22.999], [4.963, 5.548, 22.515], [9.995, 1.323, 15.172], [6.986, 1.221, 12.598], [6.602, 4.19, 20.61], [4.621, 8.842, 19.001], [0.895, 6.425, 16.122], [4.087, 6.905, 15.982], [0.582, 2.294, 13.556], [6.654, 1.401, 20.897], [5.266, 6.094, 13.428], [1.947, 9.24, 18.464], [10.022, 7.936, 18.845], [5.934, 0.738, 18.495], [4.392, 8.857, 14.701], [8.657, 3.458, 15.901], [3.396, 4.195, 16.53], [0.816, 0.995, 18.761], [8.402, 10.226, 12.442], [2.093, 1.064, 11.755], [8.638, 9.654, 14.391], [0.291, 5.824, 14.318], [1.701, 3.53, 19.006], [1.69, 0.256, 17.05], [1.439, 4.578, 17.037], [4.768, 3.33, 18.853]]}, "structure_after_r2SCAN": {"cell_angstrom": [10.5, 10.5, 30.0], "elements": "O O O O O Si Si O Si Si Si Si O O O O O O Si O O O Si O Si Si O Si Si O O O O O O Si O O O O Si O O O O Si Si Si O O O Si Si Si O O O O O O O Si O O O Si O O Si Si O O Hf O O O Hf Hf O O O O Hf O O Hf O O Hf O Hf O O O Hf O O O O O Hf Hf O O O O O O O Hf O O O O O O O Hf Hf Hf Hf O O O O O Hf O O Hf Hf O O Hf Hf O O Hf Hf O Hf Hf O O O O O O O Lu O O O Po O Po Po O O Po O O Po O Po Lu O", "tags": "00011101110100101100001110110011101000110001010010101100001001111000111112211211212111211122221112222112222221121112112221112222221211211211122111111111111111111111111", "positions_angstrom": [[0.65, 7.372, 8.925], [7.923, 1.244, 9.153], [8.606, 9.774, 6.14], [3.154, 4.275, 20.259], [2.974, 9.463, 10.671], [8.055, 6.508, 10.227], [7.054, 9.508, 6.583], [6.86, 6.21, 11.266], [8.154, 2.808, 9.514], [5.308, 6.318, 11.785], [3.577, 5.791, 7.515], [3.245, 8.178, 11.62], [9.646, 9.429, 8.448], [1.666, 3.479, 5.588], [8.887, 7.918, 10.453], [0.365, 2.667, 7.686], [1.358, 4.542, 10.675], [4.193, 5.234, 11.177], [6.63, 6.561, 7.318], [2.725, 1.775, 7.21], [2.504, 6.864, 6.916], [7.392, 6.573, 8.763], [3.433, 1.363, 12.783], [0.361, 3.989, 14.86], [6.201, 0.216, 16.766], [6.426, 0.661, 8.891], [5.732, 0.651, 10.337], [10.256, 4.271, 10.906], [10.016, 9.482, 6.88], [9.395, 3.806, 5.816], [9.626, 2.974, 10.15], [9.263, 5.452, 10.375], [4.79, 7.788, 11.279], [0.58, 0.2, 6.697], [6.114, 9.096, 16.785], [1.262, 1.297, 7.7], [8.175, 3.65, 8.129], [7.003, 2.709, 5.889], [6.857, 3.059, 10.541], [4.2, 0.018, 13.16], [0.353, 3.848, 6.54], [1.536, 0.612, 9.128], [5.041, 6.431, 7.607], [4.522, 2.3, 11.942], [3.737, 4.37, 6.77], [3.052, 2.989, 19.014], [5.783, 1.675, 6.199], [3.136, 2.977, 6.204], [10.102, 4.015, 12.468], [4.432, 2.27, 5.472], [7.717, 0.638, 16.245], [7.929, 3.869, 6.542], [2.682, 5.51, 10.544], [1.725, 10.471, 10.595], [6.676, 9.743, 8.156], [6.801, 7.912, 6.413], [5.627, 1.62, 7.833], [6.175, 0.134, 5.757], [5.151, 0.893, 15.714], [0.434, 5.36, 7.156], [0.163, 8.031, 6.463], [10.198, 8.497, 9.649], [0.422, 9.452, 10.756], [9.91, 3.493, 17.067], [2.962, 8.258, 13.226], [0.928, 6.899, 7.369], [2.892, 5.455, 8.947], [7.207, 5.324, 6.432], [5.989, 1.91, 11.391], [9.072, 0.094, 15.538], [2.647, 2.054, 13.998], [2.267, 6.982, 11.085], [9.954, 2.898, 19.054], [1.275, 0.552, 22.23], [10.019, 8.657, 24.24], [3.05, 9.377, 16.086], [6.372, 8.182, 18.78], [3.022, 1.969, 22.714], [6.615, 3.322, 16.845], [8.129, 6.832, 18.519], [6.524, 0.599, 24.185], [2.991, 1.957, 17.515], [10.02, 7.217, 22.717], [9.835, 1.043, 12.232], [10.139, 4.488, 20.327], [4.743, 5.599, 20.135], [4.771, 8.332, 22.426], [2.984, 9.793, 20.69], [1.324, 10.658, 20.164], [8.253, 4.069, 18.817], [4.772, 9.805, 23.815], [8.283, 5.803, 22.231], [3.022, 0.599, 24.186], [8.268, 8.329, 22.429], [3.87, 5.387, 14.586], [3.038, 1.736, 20.128], [1.768, 6.456, 18.293], [6.518, 8.658, 24.243], [4.771, 3.083, 22.423], [6.523, 5.848, 24.186], [4.772, 4.554, 23.814], [1.468, 5.519, 20.132], [8.154, 9.328, 18.59], [10.024, 5.848, 24.19], [3.022, 5.85, 24.188], [3.022, 8.659, 24.241], [8.283, 0.552, 22.231], [1.274, 5.802, 22.231], [10.024, 0.597, 24.188], [8.234, 5.555, 20.121], [2.194, 5.364, 13.548], [8.272, 3.08, 22.428], [3.042, 6.808, 20.624], [10.082, 9.58, 20.135], [8.607, 5.432, 15.087], [1.271, 8.33, 22.43], [4.867, 6.639, 18.391], [4.694, 10.605, 20.101], [3.02, 7.22, 22.716], [6.519, 7.219, 22.717], [1.272, 9.804, 23.816], [5.034, 3.774, 14.616], [8.326, 1.629, 18.769], [10.079, 9.745, 16.479], [4.776, 0.556, 22.23], [10.024, 3.408, 24.238], [8.272, 9.803, 23.816], [6.52, 3.409, 24.239], [1.275, 3.08, 22.426], [1.274, 4.554, 23.815], [8.212, 0.232, 20.144], [3.024, 3.408, 24.24], [6.477, 6.946, 20.536], [4.646, 2.838, 16.283], [6.521, 1.97, 22.715], [10.062, 6.956, 20.378], [10.076, 1.614, 20.67], [8.275, 4.554, 23.815], [3.259, 7.824, 17.685], [6.442, 9.583, 20.314], [6.624, 2.878, 18.944], [10.023, 1.967, 22.714], [4.773, 5.805, 22.229], [9.951, 1.368, 15.03], [6.977, 1.354, 12.577], [6.391, 4.422, 20.309], [4.462, 9.069, 18.75], [0.751, 6.581, 15.777], [3.919, 7.087, 15.789], [0.581, 2.33, 13.466], [6.461, 1.638, 20.602], [5.246, 6.339, 13.378], [1.779, 9.428, 18.25], [9.838, 8.147, 18.582], [5.78, 0.928, 18.203], [4.38, 8.935, 14.623], [8.438, 3.549, 15.64], [3.21, 4.399, 16.261], [0.629, 1.193, 18.461], [8.344, 10.36, 12.302], [2.065, 1.093, 11.745], [8.558, 9.726, 14.202], [0.193, 5.842, 14.018], [1.517, 3.713, 18.728], [1.529, 0.416, 16.806], [1.236, 4.772, 16.784], [4.591, 3.468, 18.492]]}, "run_times": ["melt and quench of 2 cells with the learned potential PET-MAD, 64 runs (167 atoms): 2,198 to 5,566 s each on 4 vCPUs (AMD EPYC, Intel Xeon).", "r²SCAN relaxation, 126 runs (167 atoms): 464 to 2,508 s each on 16 vCPUs (AMD EPYC, Intel Xeon).", "HSE06 single point, 4 runs (167 atoms): 649 to 1,400 s each on 16 vCPUs (AMD EPYC, Intel Xeon)."]}